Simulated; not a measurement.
{"formula": "BaAs2Se4", "space_group": "Cc", "property": "band gap under pressure", "method": {"name": "r²SCAN+rVV10, from cells of slightly less and more volume with the shape and atoms relaxed, at 0 K", "program": "dft", "known_error": "In our tests of r²SCAN on nine mostly stiff crystals without moments, the gap's dE/d ln V was on average 1.0 eV from the measured one and its dE/dP 7 meV per GPa, though a soft crystal's error per GPa can be many times that."}, "notes": ["The remaining notes are on the crystal's structure and ground state.", "The gap in r²SCAN+rVV10 is typically 20 to 30% too narrow, by our tests."], "caution": "The crystal's structure or ground state is in some doubt; see the notes after the results.", "values": {"gap_slope_with_pressure_meV_per_GPa": -241, "gap_slope_with_log_volume_eV": 5.03, "least_direct_gap_slope_with_log_volume_eV": 3.47, "hydrostatic_bulk_modulus_GPa": 20.9}, "structure": {"cell": {"a": 9.748, "b": 9.228, "c": 9.772, "beta": 114.35}, "sites": [["Ba", "4a", 0, 0.1922, 0], ["As", "4a", 0.065, 0.4762, 0.776], ["As", "4a", 0.3948, 0.2715, 0.9657], ["Se", "4a", 0.078, 0.1268, 0.6877], ["Se", "4a", 0.0745, 0.2751, 0.3534], ["Se", "4a", 0.258, 0.4645, 0.1979], ["Se", "4a", 0.3431, 0.0264, 0.035]], "relaxed_in": "r²SCAN+rVV10", "starting_structure": "a calculated one from the Alexandria database"}, "ground_state": {"method": "r²SCAN+rVV10", "program": "dft", "energy_above_hull_meV_per_atom": 76, "band_gap_eV": 1.44, "magnetic_order": "none"}, "notes_on_the_results": {"notes": ["With 2% less and more volume (steps of 0.02 in ln V), and the shape and atoms relaxed, the pressure changes by +0.46 and −0.38 GPa, which is a bulk modulus of 20.9 GPa. Each 1% of volume changes a by 0.76%, b by 0.27% and c by 0.16%, and the angles too.", "The r²SCAN+rVV10 gap changes by −101 meV when squeezed and by +100 meV when stretched, so dE/d ln V is 5.03 eV and dE/dP is −241.0 meV per GPa.", "The least direct gap changes by −68 meV when squeezed and by +71 meV when stretched, so its dE/d ln V is 3.47 eV and its dE/dP is −166.4 meV per GPa.", "The remaining notes are on the crystal's structure and ground state.", "The crystal's relaxation moved far from the starting structure."]}, "run_times": {"this_property": ["r²SCAN+rVV10 relaxation in a fixed cell, 9 runs (14 atoms, 96 k-points): from 20 s (3 steps) to 1.9 min (6 steps) on 16 vCPUs, summing to 7.8 min.", "r²SCAN+rVV10 single point with band energies, 3 runs (14 atoms, 30 k-points): from 10 s (bands at 35 k-points) to 44 s (bands at 57 k-points) on 16 vCPUs, summing to 70 s.", "Together these used 2.4 vCPU-hours."]}}